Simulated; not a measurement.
{"formula": "KNa3Al4Si4O16", "space_group": "P6_3", "property": "band gap under pressure", "method": {"name": "r²SCAN, from cells of slightly less and more volume with the shape and atoms relaxed, at 0 K", "program": "dft", "known_error": "In our tests of r²SCAN on nine mostly stiff crystals without moments, the gap's dE/d ln V was on average 1.0 eV from the measured one and its dE/dP 7 meV per GPa, though a soft crystal's error per GPa can be many times that."}, "notes": ["The remaining notes are on the crystal's structure and ground state.", "The gap in r²SCAN is typically 20 to 30% too narrow, by our tests."], "caution": "Some of these results are doubtful; see the notes after them.", "values": {"gap_slope_with_pressure_meV_per_GPa": 92.6, "gap_slope_with_log_volume_eV": -4.66, "least_direct_gap_slope_with_log_volume_eV": -5.05, "hydrostatic_bulk_modulus_GPa": 50.3}, "measured": ["Measured: bulk modulus 48.9 GPa (nepheline, 298 K, adiabatic)."], "structure": {"cell": {"a": 9.956, "c": 8.391}, "sites": [["K", "2a", 0, 0, 0.0027], ["Na", "6c", 0.0046, 0.4472, 0.4961], ["Al", "2b", "1/3", "2/3", 0.2979], ["Al", "6c", 0.0881, 0.3313, 0.8092], ["Si", "2b", "1/3", "2/3", 0.6951], ["Si", "6c", 0.0888, 0.3322, 0.1806], ["O", "2b", "1/3", "2/3", 0.5034], ["O", "6c", 0.0149, 0.309, 0.0029], ["O", "6c", 0.0443, 0.7794, 0.8066], ["O", "6c", 0.0617, 0.7772, 0.1752], ["O", "6c", 0.1575, 0.5112, 0.2335], ["O", "6c", 0.1687, 0.5256, 0.7578]], "relaxed_in": "r²SCAN", "starting_structure": "a calculated one from the Materials Project"}, "ground_state": {"method": "r²SCAN", "program": "dft", "energy_above_hull_meV_per_atom": 0, "band_gap_eV": 5.35, "magnetic_order": "none"}, "notes_on_the_results": {"notes": ["With 2% less and more volume (steps of 0.02 in ln V), and the shape and atoms relaxed, the pressure changes by +1.06 and −0.95 GPa, which is a bulk modulus of 50.3 GPa. Each 1% of volume changes a by 0.35% and c by 0.30%.", "The r²SCAN gap changes by +94 meV when squeezed and by −93 meV when stretched, so dE/d ln V is −4.66 eV and dE/dP is 92.6 meV per GPa.", "The least direct gap changes by +103 meV when squeezed and by −100 meV when stretched, so its dE/d ln V is −5.05 eV and its dE/dP is 100.5 meV per GPa.", "Its elastic constants didn't settle whether the structure is mechanically stable, and these results are for it with its symmetry kept."]}, "run_times": {"this_property": ["r²SCAN relaxation in a fixed cell, 5 runs (56 atoms, 80 k-points): from 20 s (1 step) to 49 s (4 steps) on 16 vCPUs (AMD EPYC), summing to 3.2 min.", "r²SCAN single point with band energies, 3 runs (56 atoms, 3×3×3 k-mesh, bands at 23 k-points): 29 to 39 s each on 16 vCPUs (AMD EPYC), summing to 99 s.", "Together these used 78 vCPU-minutes."]}}